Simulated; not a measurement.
{"formula": "YNi2Te3", "space_group": "P2_1/m", "property": "electric field gradients and quadrupole couplings", "method": {"name": "r²SCAN", "program": "our DFT code", "known_error": "In our tests on 74 crystals, 83 quadrupole couplings of various elements lay typically 10% from the measured ones, and within 25% four times in five, though small ones can be far off."}, "notes": ["The gradients are for atoms at rest. Vzz is the tensor's principal value of largest size. A coupling is the size of eQVzz/h, for the isotope's tabulated quadrupole moment Q (Stone, IAEA, INDC(NDS)-0833, 2021). A site's number counts its element's sites in the structure's order.", "Spin–orbit coupling is left out, which can move the gradients at and beside Te. In our tests it moved some heavy elements' by next to nothing, and Bi's in Bi₂Se₃ by over half."], "caution": "Some of these results are doubtful; see the notes after them.", "values": {"sites": {"Y": {"Vzz_1e21_V_per_m2": -4.39, "asymmetry": 0.68}, "Ni1": {"Vzz_1e21_V_per_m2": -3.36, "asymmetry": 0.7, "Vzz_axis": "towards a neighbouring Te", "isotope": "61Ni", "quadrupole_coupling_size_MHz": 13.2, "highest_NQR_line_MHz": 7.1}, "Ni2": {"Vzz_1e21_V_per_m2": 3.33, "asymmetry": 0.71, "Vzz_axis": "at 65° to its shortest bond (to Te)", "isotope": "61Ni", "quadrupole_coupling_size_MHz": 13.0, "highest_NQR_line_MHz": 7.05}, "Te1": {"Vzz_1e21_V_per_m2": 20.3, "asymmetry": 0.11}, "Te2": {"Vzz_1e21_V_per_m2": -12.1, "asymmetry": 0.23}, "Te3": {"Vzz_1e21_V_per_m2": -14.5, "asymmetry": 0.18}}}, "structure": {"cell": {"a": 6.757, "b": 4.034, "c": 11.049, "beta": 97.35}, "sites": [["Y", "2e", 0.1926, 0.25, 0.3335], ["Ni", "2e", 0.4655, 0.25, 0.5679], ["Ni", "2e", 0.9357, 0.25, 0.8973], ["Te", "2e", 0.5794, 0.25, 0.7999], ["Te", "2e", 0.7603, 0.25, 0.4412], ["Te", "2e", 0.8544, 0.25, 0.1121]], "relaxed_in": "r²SCAN", "starting_structure": "a calculated one from the Alexandria database"}, "ground_state": {"method": "r²SCAN", "program": "our DFT code", "energy_above_hull_meV_per_atom": 144, "magnetic_order": "none"}, "notes_on_the_results": {"notes": ["By Löwdin's projections, Ni1's d orbitals hold 8.96 electrons, and dxy + dx²−y² − (dxz + dyz)/2 − dz² is −0.09, with z along the axis of Vzz; Ni2's d orbitals hold 8.90 electrons, and dxy + dx²−y² − (dxz + dyz)/2 − dz² is +0.06, with z along the axis of Vzz. These counts move charge from anions to cations, so they compare only between sites with like neighbours, and to about 0.03 electron. A positive imbalance makes Vzz more positive, but uneven p orbitals, which aren't counted, often outweigh it.", "The gradient at Ni1 and Ni2 is less sure than the known error says. In our repeats of gradients over 0.3 × 10²¹ V/m² that passed our other checks, our DFT code's and VASP's sizes differed by over a quarter at 17 of 48 sites of Ni and 12 of 44 of Ir, against 4% of all others.", "At Y, Te1, Te2 and Te3, a coarser mesh of k-points may change the gradient by up to a quarter, or by 0.04 × 10²¹ V/m² where it is small."]}, "run_times": {"this_property": ["Our DFT code, r²SCAN single point with electric field gradients, 2 runs (12 atoms): 21 s (288 k-points) and 38 s (640 k-points) on 16 vCPUs (Intel Xeon).", "Our DFT code, r²SCAN single point (12 atoms, 288 k-points): 34 s on 16 vCPUs (Intel Xeon).", "Together these used 25 vCPU-minutes."]}}